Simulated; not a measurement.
{"formula": "TaFeCoIn", "space_group": "F-43m", "property": "altermagnetism and spin splitting", "method": {"name": "r²SCAN", "program": "dft", "known_error": "Its classing of a given order agreed with a second analysis for all 137 antiferromagnets in our tests, so it is as sure as the calculated order and structure."}, "notes": ["The values leave out spin–orbit coupling.", "The remaining notes are on the crystal's structure and ground state.", "r²SCAN puts the magnetic metals Cr, Fe and Co too low in energy beside many of their compounds, so one that has been made can seem unstable, most of all where that element is among its competing phases.", "r²SCAN can give a metal moments that are too large, or that the real one lacks, and can choose the wrong order."], "caution": "The crystal's structure or ground state is in some doubt; see the notes after the results.", "values": {"is_altermagnet": false, "largest_spin_moment_within_a_sphere_μB": 1.94}, "structure": {"cell": {"a": 6.161}, "sites": [["Ta", "4a", 0, 0, 0], ["Fe", "4c", 0.25, 0.25, 0.25], ["Co", "4d", 0.75, 0.75, 0.75], ["In", "4b", 0.5, 0.5, 0.5]], "relaxed_in": "r²SCAN", "starting_structure": "a calculated one from the Open Quantum Materials Database"}, "ground_state": {"method": "r²SCAN", "program": "dft", "energy_above_hull_meV_per_atom": 94, "magnetic_order": "antiferromagnetic"}, "notes_on_the_results": {"notes": ["In the calculated order, spins are opposed in 1/3 of the Co–Fe pairs at 3.08 Å and in 2/3 of the Co–Co pairs at 4.36 Å. The real crystal's pattern can be another.", "It isn't an altermagnet, since a translation takes one spin's atoms to the other's, which makes the two spins' bands the same at every k-point. None of the orders that were searched is one.", "The remaining notes are on the crystal's structure and ground state.", "In its magnetic order, a distortion strains the crystal by up to 2.0%, which is averaged out in the structure that is given."]}}